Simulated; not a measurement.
{"formula": "ThRhSn", "space_group": "P-62m", "property": "electric field gradients and quadrupole couplings", "method": {"name": "r²SCAN", "program": "dft", "known_error": "In our tests on 74 crystals, 83 quadrupole couplings of various elements lay typically 10% from the measured ones, and within 25% four times in five, though small ones can be far off."}, "notes": ["The gradients are for atoms at rest. Vzz is the tensor's principal value of largest size. A coupling is the size of eQVzz/h, for the isotope's tabulated quadrupole moment Q (Stone, IAEA, INDC(NDS)-0833, 2021). A site's number counts its element's sites in the structure's order.", "Spin–orbit coupling is left out, which can move the gradients at and beside Th and Sn. In our tests it moved some heavy elements' by next to nothing, and Bi's in Bi₂Se₃ by over half.", "We haven't compared a gradient at Th with measurement, so the known error doesn't cover it."], "caution": "Some of these results are doubtful; see the notes after them.", "structure": {"cell": {"a": 7.548, "c": 4.117}, "sites": [["Th", "3f", 0.4134, 0, 0], ["Rh", "1a", 0, 0, 0], ["Rh", "2d", "1/3", "2/3", 0.5], ["Sn", "3g", 0.7507, 0, 0.5]], "relaxed_in": "r²SCAN", "starting_structure": "a calculated one from the Materials Project"}, "values": {"sites": {"Th": {"Vzz_1e21_V_per_m2": -12.7, "asymmetry": 0.22, "Vzz_axis": "along c", "isotope": "229Th", "quadrupole_coupling_size_MHz": 952, "highest_NQR_line_MHz": 283}, "Rh1": {"Vzz_1e21_V_per_m2": 4.02, "asymmetry": 0.0}, "Rh2": {"Vzz_1e21_V_per_m2": 16.6, "asymmetry": 0.0}, "Sn": {"Vzz_1e21_V_per_m2": 8.24, "asymmetry": 0.28}}}, "ground_state": {"method": "r²SCAN", "program": "dft", "energy_above_hull_meV_per_atom": 0, "magnetic_order": "none"}, "notes_on_the_results": {"notes": ["At Rh1, Rh2 and Sn, a coarser mesh of k-points may change the gradient by up to a quarter, or by 0.04 × 10²¹ V/m² where it is small."]}, "run_times": {"this_property": ["r²SCAN single point with electric field gradients (9 atoms, 2,420 k-points): 26 s on 16 vCPUs (AMD EPYC).", "r²SCAN single point with electric field gradients (9 atoms, 1,296 k-points): 47 s on 4 vCPUs (AMD EPYC).", "Together these used 10 vCPU-minutes."]}}